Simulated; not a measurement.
{"formula": "CsPuSnF6", "space_group": "P1", "property": "magnetic ground state among collinear orders", "method": {"name": "r²SCAN", "program": "dft", "known_error": "On compounds of Ce, Yb and the actinides in our tests, it told rightly whether a magnet has a net moment or is an antiferromagnet in 29 of 41, and gave moments to 30 of 43 that have no magnetic order."}, "notes": ["The moments are spins alone, and a site's is that within a sphere whose radius is about 0.4 of its atom's shortest bond.", "The values with spin–orbit coupling rest on a further run, with no atom moved and the spins started along c. All the others leave it out. A small change in an actinide's spin doesn't show that the coupling matters little.", "A partly filled 5f shell has several states in r²SCAN, and a calculation can end in one that is up to 0.1 eV per atom above the lowest, with another gap and another ranking of the magnetic orders.", "The moments on plutonium are the spins alone, without the orbital moment, which opposes the spin and is usually as large or larger. The real moments on plutonium, and their order, may be quite different, or they may vanish. With five 5f electrons plutonium's real moment is about 1 μB at most, and with six it is zero, so a larger spin here doesn't mean a larger real moment.", "r²SCAN puts the filled 5f levels of plutonium too high and the empty ones too low, so the real gap may be much wider than r²SCAN's, as it was by 1.5 to 2 eV in our tests of three dioxides.", "With spin–orbit coupling a gap in r²SCAN is usually too narrow, so it needn't be nearer the real one than the gap without."], "caution": "Some of these results are doubtful; see the notes after them.", "values": {"magnetic_order": "ferromagnetic", "kind_of_order_is_decided_in_this_method": false, "net_moment_μB_per_formula_unit": 5.0, "magnetisation_T": 0.32, "site_moments_μB": {"Pu": 4.33}, "with_spin_orbit": {"sizes_of_spin_moments_μB": {"Pu": 4.18}, "net_spin_moment_μB_per_formula_unit": 4.86}, "without_it_on_the_same_k_points": {"sizes_of_spin_moments_μB": {"Pu": 4.33}, "net_spin_moment_μB_per_formula_unit": 5.0}, "list_of_orders": [{"order": "spins opposed in none of the Pu–Pu pairs at 4.60 Å, none at 6.57 Å and half at 6.66 Å", "energy_meV_per_magnetic_atom": -0.1}, {"order": "spins opposed in none of the Pu–Pu pairs at 4.60 Å, none at 6.57 Å and all at 6.66 Å", "energy_meV_per_magnetic_atom": 0.0}, {"order": "parallel spins", "energy_meV_per_magnetic_atom": 0}, {"order": "spins opposed in none of the Pu–Pu pairs at 4.60 Å, half at 6.57 Å and half at 6.66 Å", "energy_meV_per_magnetic_atom": 0.0}, {"order": "spins opposed in all of the Pu–Pu pairs at 4.60 Å, none at 6.57 Å and none at 6.66 Å", "energy_meV_per_magnetic_atom": 2.4}]}, "structure": {"cell": {"a": 4.602, "b": 6.57, "c": 6.656, "alpha": 65.57, "beta": 89.42, "gamma": 82.52}, "sites": [["Cs", "1a", 0, 0, 0], ["Pu", "1a", 0.6671, 0.7124, 0.6431], ["Sn", "1a", 0.4993, 0.3647, 0.3427], ["F", "1a", 0.178, 0.6527, 0.6927], ["F", "1a", 0.4886, -0.0022, 0.73], ["F", "1a", 0.5194, 0.7431, 0.2935], ["F", "1a", 0.7269, 0.4928, 0.0348], ["F", "1a", 0.7933, 0.3796, 0.5763], ["F", "1a", 0.8004, 0.0689, 0.3844]], "relaxed_in": "r²SCAN", "starting_structure": "a calculated one from the Alexandria database"}, "ground_state": {"method": "r²SCAN", "program": "dft", "energy_above_hull_meV_per_atom": 100}, "notes_on_the_results": {"notes": ["By their coarse meshes of k-points, the list's energies can be several meV off.", "The magnetic order is undecided, since the lowest states are too close to rank with confidence. One of them has opposed spins and no net moment, and the values are for another. The pairs that F bridges at over 140° are Pu–F–Pu at 4.60 Å (161°).", "This is the lowest state found from 12 collinear starts. The list's distances and energies, per Pu, are from rougher runs with fewer k-points, on the structure relaxed from parallel spins. With the full k-points, and relaxed only where that promised a gain, the best other state lies within 0.1 meV per Pu of it. In the rougher runs, an opposed order at +2.5 meV per Pu has a gap in r²SCAN that is 0.07 eV wider than parallel spins'. The list leaves out further states, from 0.0 up."]}}